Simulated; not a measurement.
{"series": "Ions by the loss of X from LaX3, in the gas", "what_changes": "the ligand X", "about": "These values are gathered from the members' own records, and the series may have further members that aren't given here. A pair of members is compared in the methods that have both. The methods disagree on it if two put it in opposite orders, each by more than any stated margin, and it's otherwise too close to tell if one is within that margin. Signs are counted likewise. A percentage is null where the mean size is within the margin. Agreement between methods doesn't show that they're right.", "quantities": [{"quantity": "the threshold at 0 K of dissociative attachment, with the electron on what is lost, in eV", "methods_and_checks": ["A threshold is the least energy that an electron has to bring for the parts at rest, with no barrier or resonance calculated, and a negative one means that the step gives out energy. Single points in PySCF, in a triple-zeta basis with diffuse functions (quadruple zeta for CCSD(T)), on ωB97X-D3(BJ) structures, with a shared spin–orbit shift and, unless the value is vertical, zero-point energy. A member may never have been made. Each ion has the lowest form that any start reached. Other isomers weren't searched for, and may lie lower. Thresholds of attachment aren't checked against measurements."], "members": [{"member": "e⁻ + LaCp3 → LaCp2 + Cp⁻ (X = Cp)", "ωB97M-V": 2.6, "PBE0-D3(BJ)": 2.36, "r²SCAN-D4": 2.28, "B2GP-PLYP-D3(BJ)": 2.59}, {"member": "e⁻ + La(iPrCp)3 → La(iPrCp)2 + iPrCp⁻ (X = iPrCp, isopropylcyclopentadienyl)", "note": "La(iPrCp)3 has 1 further La–C contact at a bonding distance (3.19 Å).", "ωB97M-V": 2.78, "PBE0-D3(BJ)": 2.48, "r²SCAN-D4": 2.38, "B2GP-PLYP-D3(BJ)": 2.8}, {"member": "e⁻ + La(allyl)3 → La(allyl)2 + allyl⁻ (X = allyl, allyl)", "ωB97M-V": 2.62, "PBE0-D3(BJ)": 2.46, "r²SCAN-D4": 2.39, "B2GP-PLYP-D3(BJ)": 2.65}, {"member": "e⁻ + LaH3 → LaH2 + H⁻ (X = H)", "ωB97M-V": 2.23, "PBE0-D3(BJ)": 2.2, "r²SCAN-D4": 2.12, "B2GP-PLYP-D3(BJ)": 2.28, "CCSD(T)": 2.18}, {"member": "e⁻ + LaMe3 → LaMe2 + CH3⁻ (X = Me)", "ωB97M-V": 2.77, "PBE0-D3(BJ)": 2.72, "r²SCAN-D4": 2.63, "B2GP-PLYP-D3(BJ)": 2.68, "CCSD(T)": 2.65}, {"member": "e⁻ + LaEt3 → LaEt2 + C2H5⁻ (X = Et)", "note": "LaEt3 has 3 further La–C contacts at a bonding distance (2.90 Å) and 3 further La–H contacts at a bonding distance (2.45 Å). LaEt2 has 2 further La–C contacts at a bonding distance (2.89 Å) and 2 further La–H contacts at a bonding distance (2.51 Å).", "ωB97M-V": 3.04, "PBE0-D3(BJ)": 2.99, "r²SCAN-D4": 2.92, "B2GP-PLYP-D3(BJ)": 3.02, "CCSD(T)": 2.91}, {"member": "e⁻ + La(vinyl)3 → La(vinyl)2 + C2H3⁻ (X = vinyl, vinyl)", "note": "La(vinyl)3 has 3 further La–C contacts at a bonding distance (2.81, 2.84, 2.85 Å) and 3 further La–H contacts at a bonding distance (2.47, 2.52 Å). La(vinyl)2 has 2 further La–C contacts at a bonding distance (2.77, 2.84 Å) and 2 further La–H contacts at a bonding distance (2.46, 2.55 Å).", "ωB97M-V": 2.75, "PBE0-D3(BJ)": 2.67, "r²SCAN-D4": 2.61, "B2GP-PLYP-D3(BJ)": 2.76, "CCSD(T)": 2.67}, {"member": "e⁻ + La(SiH3)3 → La(SiH3)2 + SiH3⁻ (X = SiH3, silyl)", "note": "La(SiH3)3 has 1 further La–H contact at a bonding distance (2.47 Å). La(SiH3)2 has 2 further La–H contacts at a bonding distance (2.45 Å).", "ωB97M-V": 0.89, "PBE0-D3(BJ)": 0.98, "r²SCAN-D4": 0.89, "B2GP-PLYP-D3(BJ)": 1.12, "CCSD(T)": 0.94}, {"member": "e⁻ + LaF3 → LaF2 + F⁻ (X = F)", "ωB97M-V": 3.4, "PBE0-D3(BJ)": 3.29, "r²SCAN-D4": 3.33, "B2GP-PLYP-D3(BJ)": 3.26, "CCSD(T)": 3.32}, {"member": "e⁻ + LaCl3 → LaCl2 + Cl⁻ (X = Cl)", "ωB97M-V": 1.81, "PBE0-D3(BJ)": 1.71, "r²SCAN-D4": 1.69, "B2GP-PLYP-D3(BJ)": 1.72, "CCSD(T)": 1.75}, {"member": "e⁻ + LaBr3 → LaBr2 + Br⁻ (X = Br)", "ωB97M-V": 1.46, "PBE0-D3(BJ)": 1.37, "r²SCAN-D4": 1.34, "B2GP-PLYP-D3(BJ)": 1.39, "CCSD(T)": 1.39}, {"member": "e⁻ + LaI3 → LaI2 + I⁻ (X = I)", "ωB97M-V": 0.97, "PBE0-D3(BJ)": 0.9, "r²SCAN-D4": 0.85, "B2GP-PLYP-D3(BJ)": 0.94, "CCSD(T)": 0.92}, {"member": "e⁻ + La(NCO)3 → La(NCO)2 + NCO⁻ (X = NCO, isocyanato)", "ωB97M-V": 1.8, "PBE0-D3(BJ)": 1.73, "r²SCAN-D4": 1.71, "B2GP-PLYP-D3(BJ)": 1.72, "CCSD(T)": 1.67}, {"member": "e⁻ + La(NH2)3 → La(NH2)2 + NH2⁻ (X = NH2, amido)", "ωB97M-V": 3.44, "PBE0-D3(BJ)": 3.35, "r²SCAN-D4": 3.31, "B2GP-PLYP-D3(BJ)": 3.33, "CCSD(T)": 3.27}, {"member": "e⁻ + La(NHMe)3 → La(NHMe)2 + NHMe⁻ (X = NHMe, methylamido)", "ωB97M-V": 3.36, "PBE0-D3(BJ)": 3.23, "r²SCAN-D4": 3.21, "B2GP-PLYP-D3(BJ)": 3.31, "CCSD(T)": 3.22}, {"member": "e⁻ + La(NMe2)3 → La(NMe2)2 + NMe2⁻ (X = NMe2, dimethylamido)", "ωB97M-V": 3.0, "PBE0-D3(BJ)": 2.85, "r²SCAN-D4": 2.75, "B2GP-PLYP-D3(BJ)": 2.96}, {"member": "e⁻ + La(OH)3 → La(OH)2 + OH⁻ (X = OH, hydroxo)", "ωB97M-V": 3.56, "PBE0-D3(BJ)": 3.41, "r²SCAN-D4": 3.41, "B2GP-PLYP-D3(BJ)": 3.41, "CCSD(T)": 3.43}, {"member": "e⁻ + La(OMe)3 → La(OMe)2 + OCH3⁻ (X = OMe, methoxo)", "ωB97M-V": 3.2, "PBE0-D3(BJ)": 3.01, "r²SCAN-D4": 2.98, "B2GP-PLYP-D3(BJ)": 3.1, "CCSD(T)": 3.11}, {"member": "e⁻ + La(OEt)3 → La(OEt)2 + OEt⁻ (X = OEt, ethoxo)", "ωB97M-V": 3.08, "PBE0-D3(BJ)": 2.9, "r²SCAN-D4": 2.84, "B2GP-PLYP-D3(BJ)": 2.99}, {"member": "e⁻ + La(SH)3 → La(SH)2 + SH⁻ (X = SH, sulfanyl)", "ωB97M-V": 1.89, "PBE0-D3(BJ)": 1.81, "r²SCAN-D4": 1.76, "B2GP-PLYP-D3(BJ)": 1.82, "CCSD(T)": 1.81}, {"member": "e⁻ + La(SMe)3 → La(SMe)2 + SMe⁻ (X = SMe, methanethiolato)", "note": "La(SMe)3 has 3 further La–H contacts at a bonding distance (2.71 Å). La(SMe)2 has 2 further La–H contacts at a bonding distance (2.55, 2.65 Å).", "ωB97M-V": 2.11, "PBE0-D3(BJ)": 2.1, "r²SCAN-D4": 2.03, "B2GP-PLYP-D3(BJ)": 2.17, "CCSD(T)": 2.03}, {"member": "e⁻ + La(OAc)3 → La(OAc)2 + OAc⁻ (X = OAc, acetato)", "ωB97M-V": 2.88, "PBE0-D3(BJ)": 2.7, "r²SCAN-D4": 2.67, "B2GP-PLYP-D3(BJ)": 2.86}, {"member": "e⁻ + La(iPr-fmd)3 → La(iPr-fmd)2 + iPr-fmd⁻ (X = iPr-fmd, N,N'-diisopropylformamidinato)", "ωB97M-V": 3.16, "PBE0-D3(BJ)": 2.98, "r²SCAN-D4": 2.79, "B2GP-PLYP-D3(BJ)": 3.19}], "agreement": {"margin": 0.05, "all methods": {"on_each_member's_sign": {"agree": 23, "disagree": 0}, "on_each_pair's_order": {"agree": 231, "disagree": 4, "too_close_to_tell": 18}}, "PBE0-D3(BJ) against ωB97M-V": {"on_each_member's_sign": {"agree": 23, "disagree": 0}, "on_each_pair's_order": {"agree": 236, "disagree": 1, "too_close_to_tell": 16}, "mean_difference": -0.113, "mean_absolute_difference_as_percent_of_the_mean_size": 4.7, "mean_absolute_difference_in_changes_between_members_as_percent_of_their_mean_size": 10.5}, "r²SCAN-D4 against ωB97M-V": {"on_each_member's_sign": {"agree": 23, "disagree": 0}, "on_each_pair's_order": {"agree": 236, "disagree": 1, "too_close_to_tell": 16}, "mean_difference": -0.17, "mean_absolute_difference_as_percent_of_the_mean_size": 6.6, "mean_absolute_difference_in_changes_between_members_as_percent_of_their_mean_size": 12.1}, "B2GP-PLYP-D3(BJ) against ωB97M-V": {"on_each_member's_sign": {"agree": 23, "disagree": 0}, "on_each_pair's_order": {"agree": 239, "disagree": 1, "too_close_to_tell": 13}, "mean_difference": -0.0317, "mean_absolute_difference_as_percent_of_the_mean_size": 2.7, "mean_absolute_difference_in_changes_between_members_as_percent_of_their_mean_size": 10.1}, "CCSD(T) against ωB97M-V": {"on_each_member's_sign": {"agree": 16, "disagree": 0}, "on_each_pair's_order": {"agree": 114, "disagree": 0, "too_close_to_tell": 6}, "mean_difference": -0.0881, "mean_absolute_difference_as_percent_of_the_mean_size": 3.9, "mean_absolute_difference_in_changes_between_members_as_percent_of_their_mean_size": 5.3}}}, {"quantity": "the threshold at 0 K of dissociative ionisation, in eV", "methods_and_checks": ["A threshold is the least energy that an electron has to bring for the parts at rest, with no barrier or resonance calculated, and a negative one means that the step gives out energy. Single points in PySCF, in a triple-zeta basis with diffuse functions (quadruple zeta for CCSD(T)), on ωB97X-D3(BJ) structures, with a shared spin–orbit shift and, unless the value is vertical, zero-point energy. A member may never have been made. Each ion has the lowest form that any start reached. Other isomers weren't searched for, and may lie lower. The check that follows covers only the members that are marked as within it. On 16 measured thresholds of dissociative ionisation (of halomethanes, three hydrides and three carbonyls), ωB97M-V is off by a mean of 0.25 eV (2.1%), which passes the limit of 3% that was set beforehand, as do its trends."], "members": [{"member": "e⁻ + LaCp3 → LaCp2⁺ + Cp + 2 e⁻ (X = Cp)", "ωB97M-V": 8.91, "PBE0-D3(BJ)": 8.7, "r²SCAN-D4": 8.68, "B2GP-PLYP-D3(BJ)": 9.02}, {"member": "e⁻ + La(iPrCp)3 → La(iPrCp)2⁺ (rearranged) + iPrCp + 2 e⁻ (X = iPrCp, isopropylcyclopentadienyl)", "note": "La(iPrCp)3 has 1 further La–C contact at a bonding distance (3.19 Å). La(iPrCp)2⁺ has 2 new La–C contacts at a bonding distance (3.05 Å) and 2 new La–H contacts at a bonding distance (2.70 Å). So this value isn't comparable with an intact ion's.", "ωB97M-V": 8.52, "PBE0-D3(BJ)": 8.27, "r²SCAN-D4": 8.21, "B2GP-PLYP-D3(BJ)": 8.61}, {"member": "e⁻ + LaMe3 → LaMe2⁺ + CH3 + 2 e⁻ (X = Me)", "ωB97M-V": 7.93, "PBE0-D3(BJ)": 7.85, "r²SCAN-D4": 7.7, "B2GP-PLYP-D3(BJ)": 7.87, "CCSD(T)": 7.91}, {"member": "e⁻ + LaEt3 → LaEt2⁺ + C2H5 + 2 e⁻ (X = Et)", "note": "LaEt3 has 3 further La–C contacts at a bonding distance (2.90 Å) and 3 further La–H contacts at a bonding distance (2.45 Å).", "ωB97M-V": 7.35, "PBE0-D3(BJ)": 7.23, "r²SCAN-D4": 7.12, "B2GP-PLYP-D3(BJ)": 7.33, "CCSD(T)": 7.35}, {"member": "e⁻ + La(vinyl)3 → La(vinyl)2⁺ + C2H3 + 2 e⁻ (X = vinyl, vinyl)", "note": "La(vinyl)3 has 3 further La–C contacts at a bonding distance (2.81, 2.84, 2.85 Å) and 3 further La–H contacts at a bonding distance (2.47, 2.52 Å).", "ωB97M-V": 8.17, "PBE0-D3(BJ)": 7.99, "r²SCAN-D4": 7.89, "B2GP-PLYP-D3(BJ)": 8.16, "CCSD(T)": 8.17}, {"member": "e⁻ + La(SiH3)3 → La(SiH3)2⁺ (rearranged) + SiH3 + 2 e⁻ (X = SiH3, silyl)", "note": "La(SiH3)3 has 1 further La–H contact at a bonding distance (2.47 Å). La(SiH3)2⁺ has 2 new La–H contacts at a bonding distance (2.44, 2.45 Å). So this value isn't comparable with an intact ion's.", "ωB97M-V": 7.52, "PBE0-D3(BJ)": 7.57, "r²SCAN-D4": 7.46, "B2GP-PLYP-D3(BJ)": 7.58, "CCSD(T)": 7.56}, {"member": "e⁻ + LaF3 → LaF2⁺ + F + 2 e⁻ (X = F)", "ωB97M-V": 12.29, "PBE0-D3(BJ)": 12.2, "r²SCAN-D4": 12.26, "B2GP-PLYP-D3(BJ)": 12.31, "CCSD(T)": 12.29}, {"member": "e⁻ + LaCl3 → LaCl2⁺ + Cl + 2 e⁻ (X = Cl)", "ωB97M-V": 11.25, "PBE0-D3(BJ)": 11.17, "r²SCAN-D4": 11.19, "B2GP-PLYP-D3(BJ)": 11.19, "CCSD(T)": 11.21}, {"member": "e⁻ + LaBr3 → LaBr2⁺ + Br + 2 e⁻ (X = Br)", "ωB97M-V": 10.58, "PBE0-D3(BJ)": 10.57, "r²SCAN-D4": 10.61, "B2GP-PLYP-D3(BJ)": 10.57, "CCSD(T)": 10.61}, {"member": "e⁻ + LaI3 → LaI2⁺ + I + 2 e⁻ (X = I)", "note": "The spin–orbit shift, which is only rough for a transition metal's ions, is 0.31 eV for this value.", "ωB97M-V": 9.79, "PBE0-D3(BJ)": 9.78, "r²SCAN-D4": 9.78, "B2GP-PLYP-D3(BJ)": 9.74, "CCSD(T)": 9.78}, {"member": "e⁻ + La(NCO)3 → La(NCO)2⁺ + NCO + 2 e⁻ (X = NCO, isocyanato)", "ωB97M-V": 10.94, "PBE0-D3(BJ)": 10.87, "r²SCAN-D4": 10.76, "B2GP-PLYP-D3(BJ)": 11.08, "CCSD(T)": 11.0}, {"member": "e⁻ + La(NH2)3 → La(NH2)2⁺ + NH2 + 2 e⁻ (X = NH2, amido)", "ωB97M-V": 8.88, "PBE0-D3(BJ)": 8.75, "r²SCAN-D4": 8.64, "B2GP-PLYP-D3(BJ)": 8.87, "CCSD(T)": 8.88}, {"member": "e⁻ + La(NHMe)3 → La(NHMe)2⁺ (rearranged) + NHMe + 2 e⁻ (X = NHMe, methylamido)", "note": "La(NHMe)2⁺ has 1 new La–H contact at a bonding distance (2.69 Å). So this value isn't comparable with an intact ion's.", "ωB97M-V": 8.31, "PBE0-D3(BJ)": 8.17, "r²SCAN-D4": 8.08, "B2GP-PLYP-D3(BJ)": 8.35, "CCSD(T)": 8.34}, {"member": "e⁻ + La(NMe2)3 → La(NMe2)2⁺ + NMe2 + 2 e⁻ (X = NMe2, dimethylamido)", "ωB97M-V": 8.0, "PBE0-D3(BJ)": 7.87, "r²SCAN-D4": 7.75, "B2GP-PLYP-D3(BJ)": 8.04}, {"member": "e⁻ + La(OH)3 → La(OH)2⁺ + OH + 2 e⁻ (X = OH, hydroxo)", "ωB97M-V": 10.13, "PBE0-D3(BJ)": 9.97, "r²SCAN-D4": 9.96, "B2GP-PLYP-D3(BJ)": 10.15, "CCSD(T)": 10.18}, {"member": "e⁻ + La(OMe)3 → La(OMe)2⁺ + OCH3 + 2 e⁻ (X = OMe, methoxo)", "ωB97M-V": 9.37, "PBE0-D3(BJ)": 9.21, "r²SCAN-D4": 9.15, "B2GP-PLYP-D3(BJ)": 9.41, "CCSD(T)": 9.44}, {"member": "e⁻ + La(OEt)3 → La(OEt)2⁺ + OEt + 2 e⁻ (X = OEt, ethoxo)", "note": "OEt keeps 1 imaginary mode, of up to 64i cm⁻¹, which pushing the atoms that way didn't remove.", "ωB97M-V": 9.3, "PBE0-D3(BJ)": 9.12, "r²SCAN-D4": 9.07, "B2GP-PLYP-D3(BJ)": 9.35}, {"member": "e⁻ + La(SH)3 → La(SH)2⁺ + SH + 2 e⁻ (X = SH, sulfanyl)", "ωB97M-V": 9.7, "PBE0-D3(BJ)": 9.62, "r²SCAN-D4": 9.59, "B2GP-PLYP-D3(BJ)": 9.61, "CCSD(T)": 9.68}, {"member": "e⁻ + La(SMe)3 → La(SMe)2⁺ + SMe + 2 e⁻ (X = SMe, methanethiolato)", "note": "La(SMe)3 has 3 further La–H contacts at a bonding distance (2.71 Å).", "ωB97M-V": 9.07, "PBE0-D3(BJ)": 9.02, "r²SCAN-D4": 8.96, "B2GP-PLYP-D3(BJ)": 9.13, "CCSD(T)": 9.11}, {"member": "e⁻ + La(OAc)3 → La(OAc)2⁺ + OAc + 2 e⁻ (X = OAc, acetato)", "ωB97M-V": 10.92, "PBE0-D3(BJ)": 10.62, "r²SCAN-D4": 10.44, "B2GP-PLYP-D3(BJ)": 10.93}, {"member": "e⁻ + La(iPr-fmd)3 → La(iPr-fmd)2⁺ + iPr-fmd + 2 e⁻ (X = iPr-fmd, N,N'-diisopropylformamidinato)", "ωB97M-V": 9.03, "PBE0-D3(BJ)": 8.85, "r²SCAN-D4": 8.73, "B2GP-PLYP-D3(BJ)": 9.21}], "agreement": {"margin": 0.05, "all methods": {"on_each_member's_sign": {"agree": 21, "disagree": 0}, "on_each_pair's_order": {"agree": 204, "disagree": 2, "too_close_to_tell": 4}}, "PBE0-D3(BJ) against ωB97M-V": {"on_each_member's_sign": {"agree": 21, "disagree": 0}, "on_each_pair's_order": {"agree": 205, "disagree": 0, "too_close_to_tell": 5}, "mean_difference": -0.122, "mean_absolute_difference_as_percent_of_the_mean_size": 1.4, "mean_absolute_difference_in_changes_between_members_as_percent_of_their_mean_size": 6.3}, "r²SCAN-D4 against ωB97M-V": {"on_each_member's_sign": {"agree": 21, "disagree": 0}, "on_each_pair's_order": {"agree": 204, "disagree": 1, "too_close_to_tell": 5}, "mean_difference": -0.187, "mean_absolute_difference_as_percent_of_the_mean_size": 2.0, "mean_absolute_difference_in_changes_between_members_as_percent_of_their_mean_size": 8.8}, "B2GP-PLYP-D3(BJ) against ωB97M-V": {"on_each_member's_sign": {"agree": 21, "disagree": 0}, "on_each_pair's_order": {"agree": 207, "disagree": 0, "too_close_to_tell": 3}, "mean_difference": 0.0262, "mean_absolute_difference_as_percent_of_the_mean_size": 0.6, "mean_absolute_difference_in_changes_between_members_as_percent_of_their_mean_size": 5.1}, "CCSD(T) against ωB97M-V": {"on_each_member's_sign": {"agree": 15, "disagree": 0}, "on_each_pair's_order": {"agree": 105, "disagree": 0}, "mean_difference": 0.0153, "mean_absolute_difference_as_percent_of_the_mean_size": 0.3, "mean_absolute_difference_in_changes_between_members_as_percent_of_their_mean_size": 2.2}}}, {"quantity": "the threshold at 0 K of dissociative attachment, with the electron on what remains, in eV", "methods_and_checks": ["A threshold is the least energy that an electron has to bring for the parts at rest, with no barrier or resonance calculated, and a negative one means that the step gives out energy. Single points in PySCF, in a triple-zeta basis with diffuse functions (quadruple zeta for CCSD(T)), on ωB97X-D3(BJ) structures, with a shared spin–orbit shift and, unless the value is vertical, zero-point energy. A member may never have been made. Each ion has the lowest form that any start reached. Other isomers weren't searched for, and may lie lower. Thresholds of attachment aren't checked against measurements."], "members": [{"member": "e⁻ + LaCp3 → LaCp2⁻ + Cp (X = Cp)", "note": "The triplet of LaCp2⁻ lies too close to its singlet to be sure of its spin. In ωB97M-V, LaCp2⁻ is a mixture of spins (⟨S²⟩ is 0.59, against 0.00 for a pure singlet), and no energy is corrected for that.", "ωB97M-V": 4.0, "PBE0-D3(BJ)": 3.61, "r²SCAN-D4": 3.45, "B2GP-PLYP-D3(BJ)": 3.99}, {"member": "e⁻ + La(iPrCp)3 → La(iPrCp)2⁻ + iPrCp (X = iPrCp, isopropylcyclopentadienyl)", "note": "La(iPrCp)3 has 1 further La–C contact at a bonding distance (3.19 Å). The triplet of La(iPrCp)2⁻ lies too close to its singlet to be sure of its spin. In ωB97M-V, La(iPrCp)2⁻ is a mixture of spins (⟨S²⟩ is 0.59, against 0.00 for a pure singlet), and no energy is corrected for that.", "ωB97M-V": 4.11, "PBE0-D3(BJ)": 3.68, "r²SCAN-D4": 3.49, "B2GP-PLYP-D3(BJ)": 4.15}, {"member": "e⁻ + LaMe3 → LaMe2⁻ + CH3 (X = Me)", "ωB97M-V": 2.01, "PBE0-D3(BJ)": 1.93, "r²SCAN-D4": 1.91, "B2GP-PLYP-D3(BJ)": 1.83, "CCSD(T)": 1.69}, {"member": "e⁻ + LaEt3 → LaEt2⁻ (rearranged) + C2H5 (X = Et)", "note": "LaEt3 has 3 further La–C contacts at a bonding distance (2.90 Å) and 3 further La–H contacts at a bonding distance (2.45 Å). LaEt2⁻ has 1 stretched or broken La–H bond (3.63 Å). So this value isn't comparable with an intact ion's.", "ωB97M-V": 2.2, "PBE0-D3(BJ)": 2.1, "r²SCAN-D4": 1.95, "B2GP-PLYP-D3(BJ)": 2.08, "CCSD(T)": 1.9}, {"member": "e⁻ + La(vinyl)3 → La(vinyl)2⁻ + C2H3 (X = vinyl, vinyl)", "note": "La(vinyl)3 has 3 further La–C contacts at a bonding distance (2.81, 2.84, 2.85 Å) and 3 further La–H contacts at a bonding distance (2.47, 2.52 Å). In the reference determinant of CCSD(T), La(vinyl)2⁻ is a mixture of spins (⟨S²⟩ is 0.48, against 0.00 for a pure singlet), which makes CCSD(T) less sure.", "ωB97M-V": 2.84, "PBE0-D3(BJ)": 2.68, "r²SCAN-D4": 2.48, "B2GP-PLYP-D3(BJ)": 2.75, "CCSD(T)": 2.57}, {"member": "e⁻ + La(SiH3)3 → La(SiH3)2⁻ (rearranged) + SiH3 (X = SiH3, silyl)", "note": "La(SiH3)3 has 1 further La–H contact at a bonding distance (2.47 Å). La(SiH3)2⁻ has 2 new La–H contacts at a bonding distance (2.47 Å). So this value isn't comparable with an intact ion's.", "ωB97M-V": 0.58, "PBE0-D3(BJ)": 0.81, "r²SCAN-D4": 0.82, "B2GP-PLYP-D3(BJ)": 0.74, "CCSD(T)": 0.53}, {"member": "e⁻ + LaF3 → LaF2⁻ + F (X = F)", "ωB97M-V": 5.83, "PBE0-D3(BJ)": 5.67, "r²SCAN-D4": 5.92, "B2GP-PLYP-D3(BJ)": 5.68, "CCSD(T)": 5.57}, {"member": "e⁻ + LaCl3 → LaCl2⁻ + Cl (X = Cl)", "ωB97M-V": 4.11, "PBE0-D3(BJ)": 4.11, "r²SCAN-D4": 4.07, "B2GP-PLYP-D3(BJ)": 3.97, "CCSD(T)": 3.81}, {"member": "e⁻ + LaBr3 → LaBr2⁻ + Br (X = Br)", "ωB97M-V": 3.28, "PBE0-D3(BJ)": 3.42, "r²SCAN-D4": 3.36, "B2GP-PLYP-D3(BJ)": 3.26, "CCSD(T)": 3.09}, {"member": "e⁻ + LaI3 → LaI2⁻ + I (X = I)", "ωB97M-V": 2.29, "PBE0-D3(BJ)": 2.43, "r²SCAN-D4": 2.42, "B2GP-PLYP-D3(BJ)": 2.36, "CCSD(T)": 2.18}, {"member": "e⁻ + La(NCO)3 → La(NCO)2⁻ + NCO (X = NCO, isocyanato)", "ωB97M-V": 3.9, "PBE0-D3(BJ)": 3.92, "r²SCAN-D4": 3.77, "B2GP-PLYP-D3(BJ)": 3.93, "CCSD(T)": 3.66}, {"member": "e⁻ + La(NH2)3 → La(NH2)2⁻ + NH2 (X = NH2, amido)", "ωB97M-V": 3.48, "PBE0-D3(BJ)": 3.33, "r²SCAN-D4": 3.38, "B2GP-PLYP-D3(BJ)": 3.34, "CCSD(T)": 3.19}, {"member": "e⁻ + La(NHMe)3 → La(NHMe)2⁻ + NHMe (X = NHMe, methylamido)", "ωB97M-V": 3.11, "PBE0-D3(BJ)": 2.94, "r²SCAN-D4": 2.9, "B2GP-PLYP-D3(BJ)": 3.05, "CCSD(T)": 2.87}, {"member": "e⁻ + La(NMe2)3 → La(NMe2)2⁻ + NMe2 (X = NMe2, dimethylamido)", "ωB97M-V": 2.87, "PBE0-D3(BJ)": 2.73, "r²SCAN-D4": 2.71, "B2GP-PLYP-D3(BJ)": 2.85}, {"member": "e⁻ + La(OH)3 → La(OH)2⁻ + OH (X = OH, hydroxo)", "ωB97M-V": 4.69, "PBE0-D3(BJ)": 4.49, "r²SCAN-D4": 4.63, "B2GP-PLYP-D3(BJ)": 4.57, "CCSD(T)": 4.45}, {"member": "e⁻ + La(OMe)3 → La(OMe)2⁻ + OCH3 (X = OMe, methoxo)", "ωB97M-V": 4.03, "PBE0-D3(BJ)": 3.83, "r²SCAN-D4": 3.92, "B2GP-PLYP-D3(BJ)": 3.98, "CCSD(T)": 3.86}, {"member": "e⁻ + La(OEt)3 → La(OEt)2⁻ + OEt (X = OEt, ethoxo)", "note": "OEt keeps 1 imaginary mode, of up to 64i cm⁻¹, which pushing the atoms that way didn't remove.", "ωB97M-V": 4.0, "PBE0-D3(BJ)": 3.81, "r²SCAN-D4": 3.88, "B2GP-PLYP-D3(BJ)": 3.98}, {"member": "e⁻ + La(SH)3 → La(SH)2⁻ + SH (X = SH, sulfanyl)", "note": "The methods disagree on the spin of La(SH)2⁻: the triplet is lower in r²SCAN-D4, by up to 0.07 eV. The relaxed La(SH)2⁻ is taken as the singlet in every method.", "ωB97M-V": 2.83, "PBE0-D3(BJ)": 2.87, "r²SCAN-D4": 3.03, "B2GP-PLYP-D3(BJ)": 2.72, "CCSD(T)": 2.6}, {"member": "e⁻ + La(SMe)3 → La(SMe)2⁻ + SMe (X = SMe, methanethiolato)", "note": "La(SMe)3 has 3 further La–H contacts at a bonding distance (2.71 Å).", "ωB97M-V": 2.88, "PBE0-D3(BJ)": 2.83, "r²SCAN-D4": 2.76, "B2GP-PLYP-D3(BJ)": 2.9, "CCSD(T)": 2.64}, {"member": "e⁻ + La(OAc)3 → La(OAc)2⁻ + OAc (X = OAc, acetato)", "ωB97M-V": 5.73, "PBE0-D3(BJ)": 5.44, "r²SCAN-D4": 5.21, "B2GP-PLYP-D3(BJ)": 5.58}, {"member": "e⁻ + La(iPr-fmd)3 → La(iPr-fmd)2⁻ + iPr-fmd (X = iPr-fmd, N,N'-diisopropylformamidinato)", "ωB97M-V": 4.94, "PBE0-D3(BJ)": 4.79, "r²SCAN-D4": 4.61, "B2GP-PLYP-D3(BJ)": 5.08}], "agreement": {"margin": 0.05, "all methods": {"on_each_member's_sign": {"agree": 21, "disagree": 0}, "on_each_pair's_order": {"agree": 185, "disagree": 11, "too_close_to_tell": 14}}, "PBE0-D3(BJ) against ωB97M-V": {"on_each_member's_sign": {"agree": 21, "disagree": 0}, "on_each_pair's_order": {"agree": 193, "disagree": 7, "too_close_to_tell": 10}, "mean_difference": -0.109, "mean_absolute_difference_as_percent_of_the_mean_size": 4.7, "mean_absolute_difference_in_changes_between_members_as_percent_of_their_mean_size": 13.1}, "r²SCAN-D4 against ωB97M-V": {"on_each_member's_sign": {"agree": 21, "disagree": 0}, "on_each_pair's_order": {"agree": 191, "disagree": 5, "too_close_to_tell": 14}, "mean_difference": -0.145, "mean_absolute_difference_as_percent_of_the_mean_size": 6.1, "mean_absolute_difference_in_changes_between_members_as_percent_of_their_mean_size": 18.8}, "B2GP-PLYP-D3(BJ) against ωB97M-V": {"on_each_member's_sign": {"agree": 21, "disagree": 0}, "on_each_pair's_order": {"agree": 194, "disagree": 0, "too_close_to_tell": 16}, "mean_difference": -0.0438, "mean_absolute_difference_as_percent_of_the_mean_size": 2.5, "mean_absolute_difference_in_changes_between_members_as_percent_of_their_mean_size": 7.8}, "CCSD(T) against ωB97M-V": {"on_each_member's_sign": {"agree": 15, "disagree": 0}, "on_each_pair's_order": {"agree": 101, "disagree": 0, "too_close_to_tell": 4}, "mean_difference": -0.23, "mean_absolute_difference_as_percent_of_the_mean_size": 7.2, "mean_absolute_difference_in_changes_between_members_as_percent_of_their_mean_size": 5.7}}}]}